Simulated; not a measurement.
{"formula": "CsAg2PSe4", "space_group": "I222", "property": "refractive index and optical absorption", "method": {"name": "r²SCAN+rVV10 by independent particles, moved to HSE06's gap, without excitons, local fields, phonons or spin–orbit coupling", "program": "dft", "known_error": "In our tests on 54 crystals with direct gaps over 1.2 eV, it missed the refractive index measured below the gap by 3% on average, while Abbe numbers were about a quarter too high, and absorption near the edge was often only half the measured."}, "notes": ["Local fields, which are strong in a molecule or a molecular ion, would lower the index most along its bonds, and can halve the birefringence.", "The onsets share the error of HSE06's gap. In our tests on 80 compounds of Cu or Ag, HSE06 missed the measured gap by 0.35 eV on average, and was usually too narrow.", "Coordinates of k are in the reciprocal axes of the conventional cell.", "The remaining notes are on the crystal's structure and ground state.", "r²SCAN+rVV10 puts Cu's and Ag's filled d levels too high, so such a compound's gap is typically 0.6 to 1.1 eV too narrow, and can close."], "caution": "Some of these results are doubtful; see the notes after them.", "values": {"refractive_index_at_long_wavelengths": 2.41, "electronic_permittivity": 5.79, "refractive_index_at_589_nm": 2.6, "refractive_index_at_589_nm_by_polarisation": {"along a": 2.65, "along b": 2.63, "along c": 2.51}, "birefringence_at_long_wavelengths": 0.138, "birefringence_at_589_nm": 0.149, "abbe_number": null, "onset_of_direct_absorption_at_1_per_μm_eV": 2.66, "onset_above_band_gap_eV": 1.03, "onset_of_direct_absorption_at_10_per_μm_eV": 3.3, "direct_absorption_at_589_nm_per_μm": 0.2, "efficiency_of_an_ideal_solar_cell_0.5_μm_thick_by_direct_absorption_percent": 9.3}, "structure": {"cell": {"a": 6.743, "b": 7.748, "c": 8.732}, "sites": [["Cs", "2a", 0, 0, 0], ["Ag", "4j", 0, 0.5, 0.1731], ["P", "2c", 0, 0, 0.5], ["Se", "8k", 0.184, 0.1743, 0.3563]], "relaxed_in": "r²SCAN+rVV10", "starting_structure": "a calculated one from the Alexandria database"}, "ground_state": {"method": "r²SCAN+rVV10", "program": "dft", "energy_above_hull_meV_per_atom": 41, "magnetic_order": "none"}, "notes_on_the_results": {"notes": ["Every transition is moved up by 0.63 eV, which makes the least direct gap 1.63 eV, as in HSE06. That is also its band gap.", "The transition across r²SCAN+rVV10's least direct gap, at the zone-boundary point k = (0, 0, 1), is weak: its Kane energy 2|p|²/m is 0.01 eV, as a mean over polarisations (0.00 along a, 0.00 along b and 0.04 along c). The first transition at that point whose mean Kane energy is 1 eV or more lies 1.52 eV higher.", "Direct absorption that is under 1 per μm, but can still matter in a thick piece, begins at the least direct gap of 1.63 eV.", "Some polarisation reaches 1 per μm at 2.61 eV, and at 2.77 eV all of them do, a spread of 0.16 eV. By axis, it is first reached at 2.77 eV along a, 2.61 eV along b and 2.65 eV along c.", "Up to 9 eV, the mean ε₂, smoothed by 0.1 eV, has peaks of 7.4 at 4.1 eV, 8.9 at 5.0 eV and 7.0 at 7.6 eV.", "Light of 589 nm lies above the direct gap, so the index there is the real part of a complex one, which we haven't tested and which can change fast with the wavelength. The mean index rises by 0.1832 from 656 to 486 nm, for an Abbe number of 8.7, which doesn't count, since the crystal absorbs at or near those wavelengths.", "Sunlight (AM1.5G) offers 24.7 mA/cm² above the band gap of 1.63 eV, of which a film 500 nm thick on a mirror, with no reflection at its front, absorbs 7.8. With only the radiative loss of a perfect absorber with that gap, a film's efficiency would be 9.3%."]}, "run_times": {"this_property": ["HSE06 single point with band energies (8 atoms, 4×4×4 k-mesh, bands at 1 k-point): 26 s on 16 vCPUs (Intel Xeon).", "r²SCAN+rVV10 single point with independent-particle optics (8 atoms, 96 k-points, 48-point k-mesh for the optics, 99 bands, k·p interpolation between the k-points): 1.7 min on 4 vCPUs (Intel Xeon).", "r²SCAN+rVV10 single point with independent-particle optics (8 atoms, 96 k-points, 1 k-point for the optics, 14 empty bands): 65 s on 4 vCPUs (Intel Xeon).", "Together these used 18 vCPU-minutes."]}}